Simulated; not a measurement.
{"material": "amorphous Lu₂O₃ on Ge", "family": "amorphous insulators on silicon, germanium and other cubic channels", "design": {"channel": "Ge", "host": "Lu", "guest": null, "share": 0.3, "nitrogen": 0}, "what": "one periodic stack of amorphous Lu₂O₃ and Ge(001), with two interfaces", "formula": "Lu48Ge88O88", "method": "A stack is periodic, with two abrupt interfaces on Ge(001), and has no native oxide, interlayer, hydrogen or fixed charge. The insulator has just enough extra anions to take the electrons of the faces' cut bonds. The insulator was melted and quenched between the faces by the learned potential PET-MAD, with every mass set to 25 u, under restraints that keep the channel whole, its back bonds free of anions, the anions apart and the film unpolarised. Then r²SCAN relaxed it for up to about eight steps at one k-point, with the channel's inner planes held, and lined up the two sides by the potentials at their atoms. The insulator's edges are medians over 6 cells of the glass alone, which PET-MAD quenched and r²SCAN relaxed. They are from PBE0 with 1/ε∞ of exact exchange, in one snapshot of PET-MAD's zero-point and 300 K vibrations. The channel's edges are HSE06's at r²SCAN's lattice, with the valence edge raised as spin–orbit coupling raises r²SCAN's. The code is our DFT code, but for the channel's lattice and spin–orbit shift and the glass's ε∞, which are VASP's.", "check_against_measurements": {"summary": "This method failed its check, against internal photoemission from one group on 12 channels and photoemission from seven groups on silicon. Between channels, a change in the insulator's conduction edge over the channel's valence edge was 0.68 eV off (root mean square), where 0.5 was allowed and predicting no change gives 0.70. A change of insulator was 0.69 eV off for electrons, against 0.64, and 0.87 for holes, against 0.92. Without silica, both were about twice as far off as predicting no change. Against internal photoemission, the conduction edges of insulators other than silica lay 0.5 eV too low on silicon, on average, and 0.5 eV too high on germanium. Barriers for holes were 0.7 eV too high on average, and Al₂O₃'s and HfO₂'s on silicon 0.9 to 2.3 eV too high. Nine of the alloy channels weren't compared, SiGe among them. The channel's gap, which the barrier for electrons subtracts, is unchecked, as are the density, the permittivity and the bonds.", "properties": {}}, "caveats": ["The potential feels no long-range field, and it sets where the ions near the interface end up, and so the interface's dipole. Melting eight pairs again in r²SCAN moved their mean barriers by up to 0.7 eV, and the standard errors leave that out.", "A stack has a gap if r²SCAN gives it over 0.3 eV at its one k-point. The others are averaged in, and the mean is unsound if they are the majority.", "By our own rule, a cell is partly crystallised if its cations' strongest Bragg peak is over half a perfect crystal's. Glassy ones have 0.15 to 0.4 of it, and some lie between.", "The hybrid's gaps of these glasses can miss those of real films by about 2 eV either way. Silica's is 9.9 eV against a measured 8.9 (Afanas'ev and Stesmans, 2000)."], "this_stack": {"electron_barrier_ev": 2.681, "hole_barrier_ev": 2.196, "r2scan_gap_at_one_k_point_ev": 0.891}, "mean_of_all_stacks": {"electron_barrier_ev": 2.589, "hole_barrier_ev": 2.287, "percent_with_a_gap": 80.0}, "partly_crystallised": false, "strongest_bragg_peak_of_the_cations": 0.199, "mean_atom_of_the_channel_faces": {"bonds_to_insulator_anions": 2.0, "bonds_to_insulator_cations": 0.0, "bonds_along_the_face": 0.0, "share_with_under_four_bonds": 0.0}, "largest_force_left_ev_angstrom": 0.088, "quench_ps": 14.1, "structure_from_learned_potential": {"lattice_angstrom": [[11.361, 0.0, 0.0], [0.0, 11.361, 0.0], [0.0, 0.0, 30.947]], "sites_fractional": [["Ge", 0.9774, 0.9942, 0.4568], ["Ge", 0.2676, 0.277, 0.4638], ["Ge", 0.9805, 0.4706, 0.4562], ["Ge", 0.2693, 0.7662, 0.4679], ["Ge", 0.473, 0.9789, 0.4503], ["Ge", 0.7622, 0.2441, 0.4625], ["Ge", 0.491, 0.4841, 0.4584], ["Ge", 0.7686, 0.7724, 0.4576], ["Ge", 0.1311, 0.3753, 0.4118], ["Ge", 0.361, 0.1286, 0.4132], ["Ge", 0.1248, 0.8701, 0.4191], ["Ge", 0.3742, 0.6299, 0.4168], ["Ge", 0.6274, 0.3657, 0.4158], ["Ge", 0.8709, 0.1251, 0.4093], ["Ge", 0.6233, 0.8692, 0.4097], ["Ge", 0.8744, 0.6224, 0.4152], ["Ge", 0.0027, 0.2501, 0.3668], ["Ge", 0.2411, 0.997, 0.3687], ["Ge", 0.0024, 0.7488, 0.3697], ["Ge", 0.253, 0.5054, 0.3681], ["Ge", 0.4983, 0.2469, 0.3687], ["Ge", 0.7467, 0.9991, 0.3657], ["Ge", 0.4975, 0.7444, 0.3668], ["Ge", 0.747, 0.4973, 0.3691], ["Ge", 0.125, 0.125, 0.3212], ["Ge", 0.375, 0.375, 0.3212], ["Ge", 0.125, 0.625, 0.3212], ["Ge", 0.375, 0.875, 0.3212], ["Ge", 0.625, 0.125, 0.3212], ["Ge", 0.875, 0.375, 0.3212], ["Ge", 0.625, 0.625, 0.3212], ["Ge", 0.875, 0.875, 0.3212], ["Ge", 0.0, 0.0, 0.2753], ["Ge", 0.25, 0.25, 0.2753], ["Ge", 0.0, 0.5, 0.2753], ["Ge", 0.25, 0.75, 0.2753], ["Ge", 0.5, 0.0, 0.2753], ["Ge", 0.75, 0.25, 0.2753], ["Ge", 0.5, 0.5, 0.2753], ["Ge", 0.75, 0.75, 0.2753], ["Ge", 0.125, 0.375, 0.2294], ["Ge", 0.375, 0.125, 0.2294], ["Ge", 0.125, 0.875, 0.2294], ["Ge", 0.375, 0.625, 0.2294], ["Ge", 0.625, 0.375, 0.2294], ["Ge", 0.875, 0.125, 0.2294], ["Ge", 0.625, 0.875, 0.2294], ["Ge", 0.875, 0.625, 0.2294], ["Ge", 0.0, 0.25, 0.1836], ["Ge", 0.25, 0.0, 0.1836], ["Ge", 0.0, 0.75, 0.1836], ["Ge", 0.25, 0.5, 0.1836], ["Ge", 0.5, 0.25, 0.1836], ["Ge", 0.75, 0.0, 0.1836], ["Ge", 0.5, 0.75, 0.1836], ["Ge", 0.75, 0.5, 0.1836], ["Ge", 0.125, 0.125, 0.1377], ["Ge", 0.375, 0.375, 0.1377], ["Ge", 0.125, 0.625, 0.1377], ["Ge", 0.375, 0.875, 0.1377], ["Ge", 0.625, 0.125, 0.1377], ["Ge", 0.875, 0.375, 0.1377], ["Ge", 0.625, 0.625, 0.1377], ["Ge", 0.875, 0.875, 0.1377], ["Ge", 0.0003, 0.001, 0.0896], ["Ge", 0.2525, 0.2457, 0.0904], ["Ge", 0.0083, 0.4937, 0.0912], ["Ge", 0.2506, 0.7509, 0.0912], ["Ge", 0.5133, 0.9918, 0.0923], ["Ge", 0.7546, 0.2401, 0.0897], ["Ge", 0.507, 0.4982, 0.0925], ["Ge", 0.7546, 0.7413, 0.0904], ["Ge", 0.1335, 0.3749, 0.0425], ["Ge", 0.3921, 0.1211, 0.0495], ["Ge", 0.1397, 0.8887, 0.0444], ["Ge", 0.3822, 0.6247, 0.0489], ["Ge", 0.6354, 0.3762, 0.0469], ["Ge", 0.8681, 0.1061, 0.0382], ["Ge", 0.6312, 0.8635, 0.0429], ["Ge", 0.8892, 0.6193, 0.045], ["Ge", 0.992, 0.2531, 0.001], ["Ge", 0.2956, 0.992, 0.9979], ["Ge", 0.0182, 0.7527, 0.0033], ["Ge", 0.2878, 0.4877, 0.9998], ["Ge", 0.4881, 0.2692, 0.0046], ["Ge", 0.7806, 0.9305, 0.9884], ["Ge", 0.481, 0.7596, 0.9993], ["Ge", 0.7853, 0.4709, 0.9996], ["O", 0.0206, 0.1456, 0.8658], ["O", 0.0392, 0.4783, 0.5082], ["O", 0.884, 0.3587, 0.9773], ["O", 0.2764, 0.5594, 0.9492], ["Lu", 0.6405, 0.6435, 0.5607], ["Lu", 0.2883, 0.3313, 0.8097], ["Lu", 0.6928, 0.6795, 0.9208], ["Lu", 0.0043, 0.2802, 0.5282], ["O", 0.3458, 0.4884, 0.8462], ["O", 0.4713, 0.6273, 0.7894], ["O", 0.8338, 0.3383, 0.6348], ["Lu", 0.1394, 0.6818, 0.6607], ["Lu", 0.6641, 0.4421, 0.6383], ["O", 0.7249, 0.7018, 0.7575], ["O", 0.5492, 0.2153, 0.9569], ["O", 0.8852, 0.3465, 0.4745], ["Lu", 0.4049, 0.0158, 0.5491], ["Lu", 0.2607, 0.749, 0.9202], ["O", 0.6733, 0.1676, 0.7559], ["O", 0.1437, 0.4715, 0.7996], ["O", 0.2997, 0.0881, 0.9539], ["O", 0.7463, 0.534, 0.6951], ["O", 0.255, 0.7805, 0.7677], ["O", 0.0165, 0.0692, 0.5039], ["O", 0.6576, 0.8967, 0.83], ["Lu", 0.6078, 0.9378, 0.6249], ["O", 0.8592, 0.6644, 0.88], ["O", 0.5312, 0.3446, 0.8812], ["O", 0.4307, 0.1953, 0.8022], ["O", 0.0827, 0.6941, 0.9571], ["Lu", 0.9403, 0.2735, 0.9023], ["O", 0.3926, 0.3688, 0.4803], ["O", 0.427, 0.0179, 0.6209], ["O", 0.3591, 0.7474, 0.8625], ["O", 0.3077, 0.0525, 0.866], ["O", 0.2872, 0.8067, 0.6623], ["O", 0.224, 0.692, 0.5133], ["O", 0.9188, 0.9593, 0.7482], ["O", 0.1432, 0.8952, 0.9119], ["Lu", 0.3861, 0.455, 0.6795], ["O", 0.2314, 0.9647, 0.5637], ["O", 0.0412, 0.7636, 0.7121], ["Lu", 0.7889, 0.7632, 0.823], ["O", 0.6212, 0.744, 0.6185], ["O", 0.3256, 0.2986, 0.6475], ["O", 0.9393, 0.1677, 0.5772], ["O", 0.937, 0.2185, 0.7703], ["Lu", 0.5313, 0.4968, 0.8428], ["O", 0.2622, 0.2812, 0.8793], ["O", 0.5171, 0.5349, 0.6003], ["O", 0.0383, 0.4286, 0.8908], ["O", 0.555, 0.5237, 0.5085], ["O", 0.4094, 0.2051, 0.566], ["Lu", 0.9993, 0.2448, 0.6383], ["O", 0.5278, 0.6943, 0.952], ["O", 0.6129, 0.4063, 0.7875], ["O", 0.9579, 0.6982, 0.7965], ["Lu", 0.1604, 0.0802, 0.9052], ["O", 0.7684, 0.5453, 0.5901], ["O", 0.1936, 0.206, 0.7721], ["O", 0.514, 0.5981, 0.6899], ["O", 0.1333, 0.6558, 0.8684], ["O", 0.5389, 0.053, 0.4938], ["Lu", 0.9331, 0.0547, 0.8177], ["O", 0.8034, 0.3714, 0.8646], ["Lu", 0.2676, 0.6377, 0.8147], ["O", 0.0926, 0.2643, 0.6976], ["Lu", 0.8993, 0.619, 0.7319], ["Lu", 0.2725, 0.2091, 0.7065], ["Lu", 0.782, 0.3042, 0.8002], ["O", 0.3784, 0.3671, 0.9823], ["Lu", 0.3669, 0.887, 0.7215], ["O", 0.2881, 0.58, 0.6483], ["O", 0.9093, 0.8391, 0.9731], ["O", 0.0687, 0.3683, 0.5866], ["Lu", 0.2394, 0.9708, 0.6342], ["Lu", 0.4226, 0.1835, 0.9004], ["O", 0.5491, 0.3524, 0.6831], ["Lu", 0.2158, 0.454, 0.8969], ["Lu", 0.9738, 0.5378, 0.8414], ["O", 0.6057, 0.3061, 0.5936], ["O", 0.0551, 0.1991, 0.9533], ["O", 0.4429, 0.1333, 0.7055], ["Lu", 0.9341, 0.8823, 0.6745], ["O", 0.0612, 0.8901, 0.6252], ["O", 0.5457, 0.897, 0.5596], ["O", 0.1087, 0.9977, 0.7954], ["Lu", 0.6862, 0.7327, 0.6832], ["Lu", 0.2893, 0.0504, 0.8021], ["O", 0.3605, 0.8522, 0.9768], ["O", 0.444, 0.9427, 0.784], ["Lu", 0.4896, 0.1963, 0.6378], ["Lu", 0.7304, 0.0211, 0.8898], ["Lu", 0.9144, 0.5335, 0.6319], ["O", 0.7055, 0.7596, 0.5091], ["O", 0.746, 0.9105, 0.6783], ["Lu", 0.6897, 0.9599, 0.5224], ["O", 0.8693, 0.7041, 0.6649], ["Lu", 0.5207, 0.2682, 0.7443], ["Lu", 0.0507, 0.0093, 0.5705], ["O", 0.2197, 0.0203, 0.7069], ["O", 0.0235, 0.5136, 0.6959], ["Lu", 0.5007, 0.7897, 0.8235], ["O", 0.7541, 0.9996, 0.5819], ["O", 0.7647, 0.1283, 0.8315], ["O", 0.9326, 0.0894, 0.6754], ["O", 0.7482, 0.1793, 0.5139], ["Lu", 0.6087, 0.5564, 0.7464], ["O", 0.7885, 0.1702, 0.9234], ["O", 0.3492, 0.372, 0.7398], ["O", 0.8914, 0.9042, 0.8584], ["Lu", 0.7549, 0.1896, 0.5897], ["Lu", 0.4374, 0.6998, 0.6401], ["Lu", 0.243, 0.277, 0.5846], ["O", 0.7156, 0.5037, 0.9493], ["Lu", 0.0731, 0.8284, 0.7723], ["Lu", 0.1586, 0.5523, 0.5539], ["O", 0.3033, 0.4439, 0.5639], ["Lu", 0.0443, 0.3811, 0.7496], ["O", 0.7142, 0.8812, 0.9384], ["O", 0.8539, 0.9019, 0.4758], ["Lu", 0.9928, 0.7875, 0.9025], ["Lu", 0.7629, 0.0807, 0.7037], ["Lu", 0.0492, 0.0999, 0.7339], ["O", 0.1454, 0.132, 0.6154], ["O", 0.0582, 0.6222, 0.6041], ["Lu", 0.6796, 0.3222, 0.9185], ["O", 0.6619, 0.1213, 0.6481], ["O", 0.1891, 0.25, 0.5123], ["O", 0.5151, 0.8373, 0.6849], ["O", 0.3723, 0.8848, 0.4816], ["O", 0.8921, 0.4635, 0.7797], ["O", 0.5605, 0.0793, 0.8769], ["Lu", 0.5844, 0.0664, 0.8096], ["O", 0.6268, 0.6603, 0.8578], ["Lu", 0.4761, 0.3937, 0.5532]]}, "structure_after_r2scan": {"lattice_angstrom": [[11.361, 0.0, 0.0], [0.0, 11.361, 0.0], [0.0, 0.0, 30.947]], "sites_fractional": [["Ge", 0.9731, 0.9984, 0.4568], ["Ge", 0.2635, 0.2824, 0.4625], ["Ge", 0.9776, 0.4753, 0.4541], ["Ge", 0.2635, 0.7702, 0.4668], ["Ge", 0.4692, 0.9821, 0.4498], ["Ge", 0.7584, 0.2513, 0.4605], ["Ge", 0.4853, 0.4904, 0.457], ["Ge", 0.7643, 0.7775, 0.457], ["Ge", 0.1273, 0.3785, 0.4106], ["Ge", 0.3591, 0.1313, 0.4129], ["Ge", 0.1204, 0.8744, 0.419], ["Ge", 0.3694, 0.6342, 0.416], ["Ge", 0.622, 0.3717, 0.4153], ["Ge", 0.8676, 0.1278, 0.4091], ["Ge", 0.6197, 0.872, 0.4094], ["Ge", 0.8709, 0.6273, 0.4148], ["Ge", 0.0014, 0.2498, 0.3661], ["Ge", 0.241, 0.9978, 0.3682], ["Ge", 0.0019, 0.7504, 0.3689], ["Ge", 0.2525, 0.5058, 0.367], ["Ge", 0.4977, 0.2478, 0.368], ["Ge", 0.7462, 0.999, 0.3652], ["Ge", 0.4966, 0.7446, 0.366], ["Ge", 0.7465, 0.4982, 0.3684], ["Ge", 0.125, 0.125, 0.3212], ["Ge", 0.375, 0.375, 0.3212], ["Ge", 0.125, 0.625, 0.3212], ["Ge", 0.375, 0.875, 0.3212], ["Ge", 0.625, 0.125, 0.3212], ["Ge", 0.875, 0.375, 0.3212], ["Ge", 0.625, 0.625, 0.3212], ["Ge", 0.875, 0.875, 0.3212], ["Ge", 0.0, 0.0, 0.2753], ["Ge", 0.25, 0.25, 0.2753], ["Ge", 0.0, 0.5, 0.2753], ["Ge", 0.25, 0.75, 0.2753], ["Ge", 0.5, 0.0, 0.2753], ["Ge", 0.75, 0.25, 0.2753], ["Ge", 0.5, 0.5, 0.2753], ["Ge", 0.75, 0.75, 0.2753], ["Ge", 0.125, 0.375, 0.2294], ["Ge", 0.375, 0.125, 0.2294], ["Ge", 0.125, 0.875, 0.2294], ["Ge", 0.375, 0.625, 0.2294], ["Ge", 0.625, 0.375, 0.2294], ["Ge", 0.875, 0.125, 0.2294], ["Ge", 0.625, 0.875, 0.2294], ["Ge", 0.875, 0.625, 0.2294], ["Ge", 0.0, 0.25, 0.1836], ["Ge", 0.25, 0.0, 0.1836], ["Ge", 0.0, 0.75, 0.1836], ["Ge", 0.25, 0.5, 0.1836], ["Ge", 0.5, 0.25, 0.1836], ["Ge", 0.75, 0.0, 0.1836], ["Ge", 0.5, 0.75, 0.1836], ["Ge", 0.75, 0.5, 0.1836], ["Ge", 0.125, 0.125, 0.1377], ["Ge", 0.375, 0.375, 0.1377], ["Ge", 0.125, 0.625, 0.1377], ["Ge", 0.375, 0.875, 0.1377], ["Ge", 0.625, 0.125, 0.1377], ["Ge", 0.875, 0.375, 0.1377], ["Ge", 0.625, 0.625, 0.1377], ["Ge", 0.875, 0.875, 0.1377], ["Ge", 0.9985, 0.002, 0.0896], ["Ge", 0.2494, 0.2488, 0.0914], ["Ge", 0.0043, 0.4972, 0.0919], ["Ge", 0.2475, 0.7539, 0.092], ["Ge", 0.5089, 0.9973, 0.0929], ["Ge", 0.7518, 0.2412, 0.0894], ["Ge", 0.5061, 0.4997, 0.093], ["Ge", 0.7512, 0.7444, 0.0908], ["Ge", 0.1305, 0.3791, 0.044], ["Ge", 0.3864, 0.1254, 0.0499], ["Ge", 0.1363, 0.8891, 0.0438], ["Ge", 0.3805, 0.6292, 0.0506], ["Ge", 0.6311, 0.377, 0.0463], ["Ge", 0.8679, 0.1105, 0.0377], ["Ge", 0.6248, 0.8683, 0.0444], ["Ge", 0.8845, 0.623, 0.0451], ["Ge", 0.9908, 0.2601, 0.002], ["Ge", 0.2922, 0.9951, 0.9982], ["Ge", 0.0097, 0.7576, 0.0032], ["Ge", 0.2834, 0.4946, 0.0025], ["Ge", 0.4809, 0.2729, 0.0044], ["Ge", 0.7719, 0.937, 0.9905], ["Ge", 0.4769, 0.7634, 0.0007], ["Ge", 0.7813, 0.4746, 0.0001], ["O", 0.0129, 0.1492, 0.8674], ["O", 0.0351, 0.4836, 0.5059], ["O", 0.8837, 0.3661, 0.9789], ["O", 0.2676, 0.5672, 0.9524], ["Lu", 0.6283, 0.6578, 0.5612], ["Lu", 0.2793, 0.3423, 0.8083], ["Lu", 0.6918, 0.6857, 0.9219], ["Lu", 0.9991, 0.2853, 0.5259], ["O", 0.332, 0.4936, 0.8501], ["O", 0.4577, 0.6332, 0.7925], ["O", 0.8227, 0.3499, 0.6331], ["Lu", 0.1288, 0.71, 0.6556], ["Lu", 0.6545, 0.4535, 0.6374], ["O", 0.7079, 0.7085, 0.7592], ["O", 0.5408, 0.2188, 0.957], ["O", 0.8818, 0.3521, 0.4718], ["Lu", 0.3967, 0.0242, 0.5482], ["Lu", 0.2485, 0.7555, 0.9215], ["O", 0.6663, 0.1818, 0.7559], ["O", 0.136, 0.4859, 0.7978], ["O", 0.2968, 0.0934, 0.9552], ["O", 0.7288, 0.5472, 0.6952], ["O", 0.2494, 0.7879, 0.7691], ["O", 0.0095, 0.0725, 0.5042], ["O", 0.6468, 0.9044, 0.8305], ["Lu", 0.5998, 0.9481, 0.6243], ["O", 0.8519, 0.6724, 0.8808], ["O", 0.5211, 0.3548, 0.8835], ["O", 0.4225, 0.206, 0.8022], ["O", 0.0685, 0.7005, 0.956], ["Lu", 0.9369, 0.2821, 0.9026], ["O", 0.3875, 0.3744, 0.4785], ["O", 0.4209, 0.0295, 0.6193], ["O", 0.3508, 0.7497, 0.8656], ["O", 0.307, 0.05, 0.8668], ["O", 0.2813, 0.8224, 0.6617], ["O", 0.2174, 0.6946, 0.5117], ["O", 0.9198, 0.9635, 0.7475], ["O", 0.1354, 0.906, 0.9164], ["Lu", 0.3696, 0.4685, 0.6774], ["O", 0.2221, 0.9767, 0.5638], ["O", 0.0354, 0.7657, 0.7123], ["Lu", 0.7752, 0.7684, 0.8235], ["O", 0.613, 0.7541, 0.6199], ["O", 0.315, 0.3076, 0.6464], ["O", 0.9314, 0.1789, 0.5763], ["O", 0.9287, 0.2256, 0.7699], ["Lu", 0.5205, 0.5067, 0.8444], ["O", 0.2551, 0.2751, 0.8794], ["O", 0.5061, 0.5467, 0.5997], ["O", 0.042, 0.4354, 0.8891], ["O", 0.5478, 0.5324, 0.5068], ["O", 0.4021, 0.2137, 0.5641], ["Lu", 0.9902, 0.2605, 0.638], ["O", 0.5291, 0.6957, 0.9552], ["O", 0.6035, 0.4164, 0.7891], ["O", 0.943, 0.7058, 0.7959], ["Lu", 0.1586, 0.089, 0.9051], ["O", 0.7569, 0.5594, 0.5895], ["O", 0.1836, 0.2179, 0.7723], ["O", 0.4915, 0.6142, 0.6919], ["O", 0.1166, 0.6824, 0.8658], ["O", 0.5322, 0.0586, 0.4932], ["Lu", 0.9283, 0.0623, 0.8172], ["O", 0.7975, 0.3758, 0.8662], ["Lu", 0.257, 0.6443, 0.8158], ["O", 0.086, 0.2728, 0.697], ["Lu", 0.8865, 0.6245, 0.7323], ["Lu", 0.2663, 0.2214, 0.7067], ["Lu", 0.7741, 0.3131, 0.8006], ["O", 0.3696, 0.3721, 0.9836], ["Lu", 0.3585, 0.8959, 0.722], ["O", 0.2731, 0.5961, 0.6446], ["O", 0.8987, 0.8476, 0.9761], ["O", 0.0634, 0.3764, 0.5835], ["Lu", 0.2355, 0.987, 0.6346], ["Lu", 0.4201, 0.1866, 0.8994], ["O", 0.536, 0.3689, 0.6825], ["Lu", 0.2185, 0.443, 0.9021], ["Lu", 0.97, 0.5479, 0.8411], ["O", 0.5971, 0.3173, 0.5925], ["O", 0.0572, 0.2139, 0.9539], ["O", 0.4377, 0.1471, 0.7045], ["Lu", 0.9243, 0.8927, 0.6774], ["O", 0.0575, 0.8961, 0.6278], ["O", 0.5388, 0.9016, 0.5585], ["O", 0.1044, 0.0052, 0.7957], ["Lu", 0.6732, 0.7476, 0.6854], ["Lu", 0.2837, 0.0599, 0.8028], ["O", 0.3565, 0.8551, 0.9781], ["O", 0.4365, 0.9518, 0.7842], ["Lu", 0.4814, 0.2084, 0.6366], ["Lu", 0.7282, 0.0289, 0.8896], ["Lu", 0.9017, 0.5498, 0.6321], ["O", 0.7006, 0.7658, 0.5082], ["O", 0.736, 0.9252, 0.6802], ["Lu", 0.6829, 0.9649, 0.5214], ["O", 0.8568, 0.7171, 0.666], ["Lu", 0.5128, 0.2813, 0.7437], ["Lu", 0.0394, 0.0175, 0.5724], ["O", 0.2161, 0.032, 0.707], ["O", 0.9978, 0.5108, 0.6957], ["Lu", 0.4877, 0.7983, 0.825], ["O", 0.746, 0.0093, 0.5804], ["O", 0.7598, 0.1354, 0.8313], ["O", 0.9241, 0.1013, 0.6746], ["O", 0.7429, 0.1884, 0.5118], ["Lu", 0.5921, 0.564, 0.7462], ["O", 0.7856, 0.1772, 0.9252], ["O", 0.3407, 0.3849, 0.7397], ["O", 0.8801, 0.9129, 0.8579], ["Lu", 0.7469, 0.2006, 0.5879], ["Lu", 0.4275, 0.7124, 0.6397], ["Lu", 0.2354, 0.282, 0.5832], ["O", 0.7127, 0.5079, 0.9499], ["Lu", 0.0652, 0.8331, 0.7729], ["Lu", 0.1482, 0.5553, 0.5547], ["O", 0.2949, 0.4492, 0.5627], ["Lu", 0.0342, 0.3884, 0.7492], ["O", 0.7058, 0.8929, 0.9405], ["O", 0.8494, 0.9062, 0.4748], ["Lu", 0.9876, 0.7989, 0.8998], ["Lu", 0.7533, 0.0991, 0.7017], ["Lu", 0.0439, 0.108, 0.733], ["O", 0.1335, 0.1418, 0.6154], ["O", 0.0432, 0.6337, 0.6022], ["Lu", 0.6735, 0.3276, 0.9185], ["O", 0.6539, 0.1333, 0.6462], ["O", 0.1835, 0.2522, 0.51], ["O", 0.5065, 0.8531, 0.6845], ["O", 0.3656, 0.8898, 0.4802], ["O", 0.8839, 0.4703, 0.7813], ["O", 0.5603, 0.0915, 0.8759], ["Lu", 0.5792, 0.0745, 0.8084], ["O", 0.6176, 0.6692, 0.8603], ["Lu", 0.4682, 0.4045, 0.5521]]}, "definitions": "The barrier for holes is the channel's valence edge less the insulator's, and that for electrons is the insulator's conduction edge less the channel's. By our own rule, the glass's valence edge passes over one filled level for every 20 anions, which in oxides usually puts it 0.2 to 0.7 eV under the highest, and with nitrogen can put it further. Its conduction edge passes over up to as many empty levels that are spread over fewer than ten atoms.", "run_times": ["r²SCAN and HSE06 on the channel's crystal in our DFT code (8 atoms): 44 s on 16 vCPUs (Intel Xeon).", "melt, quench and vibrations of the glass with PET-MAD, 6 runs (100 atoms): 776 to 1,995 s each on 4 vCPUs (AMD EPYC, Intel Xeon).", "r²SCAN relaxation of the glass in our DFT code, 6 runs (100 atoms): 135 to 831 s each on 16 vCPUs (AMD EPYC).", "levels of the glass in our DFT code, once with HSE06 and twice with dielectric-dependent PBE0, 6 runs (100 atoms): 531 to 915 s each on 16 vCPUs (AMD EPYC, Intel Xeon).", "melt and quench of the insulator on the channel with PET-MAD, 10 runs (224 atoms): 529 to 1,163 s each on 16 vCPUs (AMD EPYC, Intel Xeon).", "r²SCAN relaxation of the stack in our DFT code, 10 runs (224 atoms): 312 to 574 s each on 16 vCPUs (AMD EPYC, Intel Xeon)."]}